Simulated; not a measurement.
{"title": "Selective deposition: Ru(EtCp)(dmpd) [(2,4-dimethylpentadienyl)(ethylcyclopentadienyl)ruthenium] on a layer of the inhibitor hexyne [3-hexyne] on bare Ru(0001)", "layer": {"each_molecule_binds_by": "hexyne → C₆H₉* + ½ H₂", "molecules_in_the_full_cell": 5, "molecules_per_nm2": 3.2, "note": "The layer is taken as given here, whether or not it would form and last at a process's temperature."}, "notation": "A star marks what is bound to the surface, and an inhibitor's group is written as its formula in square brackets.", "series": [{"series": "Selective deposition: Ru(EtCp)(dmpd) [(2,4-dimethylpentadienyl)(ethylcyclopentadienyl)ruthenium] on a layer of hexyne [3-hexyne] on each surface", "what_changes": "the surface"}, {"series": "Selective deposition: each precursor on a layer of hexyne [3-hexyne] on bare Ru(0001)", "what_changes": "the precursor"}, {"series": "Selective deposition: Ru(EtCp)(dmpd) [(2,4-dimethylpentadienyl)(ethylcyclopentadienyl)ruthenium] on a layer of each inhibitor on bare Ru(0001)", "what_changes": "the inhibitor"}], "method": {"slab": "The slab was cut from the bulk crystal, with 4 atomic layers. The lowest 2 are held at the bulk's places. Its pattern was then repeated in a wider cell. Learned potentials proposed the layer's packing. For this record DFT relaxed all but the 50 held atoms of the slab's 175 (Ru₁₀₀C₃₀H₄₅), in a periodic cell of 13.49 by 13.49 Å at 120° (1.57 nm²) that is 30 Å high. Those atoms and that height are the full layer's.", "dft": "Plane-wave PAW DFT, with a cutoff of 510 eV (around which the plane waves fade out), a 2×2 mesh of k-points shifted from Γ by 0.5 and 0.5 of a step, Gaussian smearing of 0.2 eV and a dipole correction. Each gas is one molecule in a box, at the same cutoff. Structures were converged on r²SCAN+rVV10's own forces, to 0.05 eV/Å, or at worst 0.1, unless a doubt says otherwise, by our optimiser, in which a learned potential only chooses the next point. Each energy is then a single point with a search for lower electronic states, magnetic ones included. The values in optB88-vdW and rev-vdW-DF2 are such single points on r²SCAN+rVV10's structures, and not those methods' own minima or saddles.", "search": "The structures were proposed by the potential PET-MAD (PET-MAD-S 1.6, learned from r²SCAN without spin), with D3(BJ) added. For binding, the whole precursor was dropped on the layer from up to 28 starts, and the lowest were briefly annealed with the layer. A reaction's own start counts as bound too, unless the potential's way in to it has a hump that would hinder it. A lower start behind such a hump is noted, or listed as a reaction if it binds by over 1.8 eV. Each search's energies count from the lowest, in DFT, of a few forms of the layer alone, among them any lower one that it had itself made. These reactions were searched, unless a note says otherwise: the sort that is fastest on the clean face and up to two others, at the roomiest places that the layer leaves, and the likeliest of a few sorts of attack on the inhibitor. For each, the precursor was lowered into the layer from up to 28 starts, held with its bonds half made, and annealed. The lowest structures were climbed to saddles, or scanned along those bonds. Where the top was low, the precursor was also drawn back out by stages, to look for a higher point on its way in. DFT then converged the best path's top and its products, but didn't follow the path between them. A saddle has a negative curvature in DFT along the reacting bonds, and may have soft unstable motions besides. Where none was reached, the top is a structure that springs held, without the springs' energy, which can lie above or below the true saddle. Where the way in has a top too, the values are for the one whose free energy at 500 K is estimated to be higher, and each rate takes whichever is higher by its own method and temperature. A second learned potential also annealed some of the best structures, and its structure is used where DFT found that clearly lower. A lower pose or path, or another reaction altogether, may exist.", "states": "All of these are r²SCAN+rVV10's, unless a key names another method. An atom's number is its place in the cell, and a bonded neighbour is any atom within about 1.3 times the sum of the covalent radii, which at a saddle can be a mere contact. Energies count from the surface before the step, with any arriving gas far away. Atoms' moments are Hirshfeld's. The dipole is the whole cell's, and is positive where its positive end is on top. The room above a site is the mean distance to the inhibitors' nearest heavy atom from points 1.5, 3 and 4.5 Å above it, each counted up to 6 Å. Positions are those of the precursor and the atoms that hold it, with the vacuum along +z.", "rates": "Rates are by transition-state theory, from each named method's energies on r²SCAN+rVV10's structures, with a value for each temperature. The spread is the range of the methods' logarithms. rev-vdW-DF2 and optB88-vdW are close kin, so their agreement shows little. Gases are ideal, with their translation, rigid rotation, symmetry number and spin. Estimated vibrations come from a rule of ours, which turns a gas's rigid motions into soft vibrations and is fitted to calculated ones, so their prefactors are only typical ones. On 919 calculated states, most of them outside that fit, it misses the free energy's thermal part by 12% on average (about 13-fold in a rate at 280 °C), and by far more with bulky ligands, so it's shifted to match a like calculated state where there is one. For a bulky precursor that is bonded or reacting on an insulator's layer, that shift instead comes from fits of ours to how tightly its structure is held, made on about 4,000 calculated states. With each face left out in turn, they miss those states' thermal part by 5% on average (about threefold in a rate at 250 °C). They're less sure in the most crowded states, and at a top that is no saddle. On a conductor's layer the same fits are used, and are less sure, since they were made on insulators. They're corrected there by half of their mean miss on the clean face, for that precursor or else for others. Every site is taken to cover 0.2 nm², to match the calculated one, to ignore its neighbours and to trap each molecule that strikes it while it's empty. Desorption follows from that by detailed balance. “At once” marks a constant over kT/h, about 10¹³ s⁻¹, where this theory fails and no spread is given. A reaction's rate is how fast an unreacted site is converted for good, if that were its only reaction. A product can fall back until its by-product leaves, or until a further step uses it up, which is assumed to take a second. Only the time that a site spends unreacted is counted, so a rate can exceed that step's. An H atom that splits off an arriving molecule on a metal is assumed not to return. The rate includes the wait for a molecule, so it can't exceed the collisions, and methods that all reach that limit may still differ on the barrier. Tunnelling, other conformers and a weakly bound molecule's free gliding are left out, so the spread isn't the whole error. These are single steps on an ideal face, and not rates of growth."}, "known_errors": ["This method's transition states missed our check against measurements: r²SCAN+rVV10 put 18 of 19, mostly of small molecules on silicon and metals, lower against the gas than experiments do, and was off by 0.38 eV on average (76% of their mean size, or 3.7 decades in a rate at 250 °C), and rev-vdW-DF2 by 0.30 eV (59%). A second check judged r²SCAN+rVV10's mean errors by pass marks that we fixed beforehand. Its measurements are mostly of small molecules, and its desorptions mostly of weakly bound ones, near 200 K. The 55 free-energy barriers to desorption from metals were 22% off, mostly too high, which passes, but is no better than guessing one value for all (rev-vdW-DF2 was 30% off, mostly too low, and misses). Without Au and Ag r²SCAN+rVV10's error is 32%, which would miss. The 31 on bare oxides and graphite were 18% off, which passes (rev-vdW-DF2 was 29% off, and misses). The 20 prefactors of desorption were 1.5 decades off, mostly too high, which only just passes, but is no better than guessing one value for all. The 16 free-energy barriers to a first reaction on metals were 26% off, mostly too low, which misses (rev-vdW-DF2 was 26% off, mostly too low, and misses). The 14 free-energy barriers to a layer's decomposition on metals were 51% off, mostly too high, which misses, and is no better than guessing one value for all (rev-vdW-DF2 was 50% off, and misses). The worst was four times too high, in a perfect layer that left its fragments no free site, and 3 more layers gave no value. The 10 chances that a precursor reacts at a collision were 4.2 decades off, too high in 8, which misses, and is no better than guessing one value for all (rev-vdW-DF2 was 4.0 decades off, too high in 8, and misses). About half of those references are our estimates from the dose that saturates a face, whereas the calculation is for its best site. The 12 chances that H₂ or CH₄ reacts at a collision with a metal were 1.6 decades off, too high in 12, which passes (rev-vdW-DF2 was 1.0 decades off, too high in 10, and passes). The 43 full layers' densities were 27% off, which misses. On metals the outcome was right for 42 of 43 molecules that react on heating, and 18 of 27 that leave whole, which misses. Another 5 of its slowest cases hadn't ended. No rate was checked for a precursor of Mo, Ru or Hf, on a native oxide, or for any precursor on a layer.", "The layer is one packing in a small periodic cell, on an ideal slab, and a missing molecule repeats in every cell. A real layer has a range of gaps, and boundaries and dirt, and can spread aside to make room. A co-reactant can also change it, as by hydrolysing a silane's remaining ligands. So these numbers don't say whether a real film grows. No barrier in a layer has been checked against a measurement.", "Forty cases on layers were searched again, from another seed and with twice the effort. In r²SCAN+rVV10, 76 bound states moved by 0.06 eV on average (5% of the binding), and three were lower by 0.2 to 0.9 eV. 126 reactions' tops moved by 0.15 eV (13% of their mean distance from the gas's level): 12 were lower by 0.2 to 1.3 eV, and 14 higher by 0.2 to 1.0. So the fastest rate at 250 °C moved over a hundredfold on 17 of 75 faces. Both searches share their potentials and their rules for sites, and can miss the same path.", "Outside the rates, energies are electronic ones, extrapolated to no smearing, with no zero-point, thermal or entropy terms and no spin–orbit coupling. They hold for this slab and coverage, and the slab's size wasn't varied for this case.", "These are calculated steps on ideal slabs, and no forecast of whether or where a film grows, even where the methods agree. A rule that we built on such steps called 22 of 50 published cases of selective deposition rightly (44%), where always saying “no selectivity” gets 25."], "on_the_full_layer": {"the_layer_alone": {"room_above_the_roomiest_site_Å": 2.4, "work_function_eV": 3.4, "dipole_e_Å": 1.52}, "binding": {"value": {"quantity": "adsorption energy of the whole precursor, which is negative where it binds", "eV": {"r²SCAN+rVV10": -0.72, "optB88-vdW": -0.88, "rev-vdW-DF2": -0.61}, "agreement": "The slab's 3 methods with dispersion agree on the sign, and span 0.27 eV, or 38% of r²SCAN+rVV10's value."}, "held_by": "no bond or hydrogen bond, going by distances", "shortest_distances_Å": {"its H to an inhibitor's H": 2.08}, "height_of_its_Ru_above_the_undisturbed_layer's_highest_heavy_atom_Å": 2.9, "bader_charge_of_the_bound_molecule_e": 0.01}, "reactions": [{"sort": "scission of one of its C–H bonds", "equation": "Ru(EtCp)(dmpd) → C₁₄H₁₉Ru* + H*, by C–H scission", "outcome": "DFT converged a saddle, which in the learned potential leads from the whole precursor to the products. On the way in between the inhibitors, the potential found no hump that lay above both its own top of the reaction and a level 1.1 eV under the gas.", "doubts": ["Some of these results are doubtful; see the notes after them."], "values": [{"quantity": "energy of the saddle, from the layer and the gas apart", "eV": {"r²SCAN+rVV10": 1.52, "optB88-vdW": 1.61, "rev-vdW-DF2": 1.81}, "agreement": "The slab's 3 methods with dispersion agree on the sign, and span 0.29 eV, or 19% of r²SCAN+rVV10's value."}, {"quantity": "barrier, from the bound precursor to the saddle", "eV": {"r²SCAN+rVV10": 2.24, "optB88-vdW": 2.49, "rev-vdW-DF2": 2.42}, "agreement": "The slab's 3 methods with dispersion span 0.25 eV, or 11% of r²SCAN+rVV10's value."}, {"quantity": "that top less the same reaction's on the clean face, each from its own reactants apart, in its own cell and at its own best site, which needn't be the same one", "eV": {"r²SCAN+rVV10": 4.53, "optB88-vdW": 3.85, "rev-vdW-DF2": 4.3}, "agreement": "The slab's 3 methods with dispersion agree on the sign, and span 0.68 eV, or 15% of r²SCAN+rVV10's value."}, {"quantity": "reaction energy with all the products on the surface, from the layer and the gas apart", "eV": {"r²SCAN+rVV10": 0.57, "optB88-vdW": 0.53, "rev-vdW-DF2": 0.77}, "agreement": "The slab's 3 methods with dispersion agree on the sign, and span 0.24 eV, or 42% of r²SCAN+rVV10's value."}], "states": [{"state": "the reaction's top", "energy_eV": 1.52, "lengths_Å": {"C195–H203": 1.77, "H203–Ru90": 1.77, "C195–Ru90": 2.48}, "height_of_its_Ru_above_the_undisturbed_layer's_highest_heavy_atom_Å": 1.7, "bonded_neighbours_Å": {"Ru90": "H203 1.77, C195 2.48, 9 Ru at 2.65 to 2.74", "C195": "H202 1.08, H204 1.08, C194 1.48, Ru90 2.48", "H203": "Ru90 1.77"}, "bader_charges_e": {"Ru90": 0.1, "C195": -0.16, "H203": -0.1}, "work_function_eV": 3.39, "dipole_e_Å": 1.52}, {"state": "the products on the surface", "energy_eV": 0.57, "lengths_Å": {"C195–H203": 4.79, "H203–Ru90": 1.87, "C195–Ru90": 6.0}, "height_of_its_Ru_above_the_undisturbed_layer's_highest_heavy_atom_Å": 3.5, "bonded_neighbours_Å": {"Ru90": "H203 1.87, 9 Ru at 2.58 to 2.71", "C195": "H202 1.08, H204 1.08, C194 1.42", "H203": "Ru94 1.85, Ru90 1.87, Ru89 1.91"}, "bader_charges_e": {"Ru90": 0.05, "C195": -0.06, "H203": -0.27}, "moments_muB": {"cell": 0.99, "Ru90": 0.0, "C195": 0.53, "H203": 0.0}, "work_function_eV": 3.52, "dipole_e_Å": 1.42}], "positions_Å": {"the reaction's top": "Ru90 -1.30 5.44 12.43; Ru176 -1.69 5.78 18.22; C177 -1.43 6.84 20.11; C178 -1.14 7.78 19.08; C179 0.16 8.50 18.91; C180 0.06 9.96 19.34; C181 -2.34 7.96 18.32; C182 -3.36 7.13 18.87; C183 -2.80 6.43 19.98; H184 -0.73 6.51 20.87; H185 0.48 8.44 17.87; H186 0.92 7.98 19.50; H187 -0.70 10.49 18.76; H188 -0.21 10.05 20.39; H189 1.01 10.48 19.19; H190 -2.46 8.62 17.47; H191 -4.38 7.06 18.53; H192 -3.32 5.73 20.63; C193 0.08 5.36 17.13; C194 -0.98 5.11 16.18; C195 -1.03 5.79 14.88; C196 -2.11 4.34 16.60; C197 -2.34 3.78 17.90; C198 -3.74 3.32 18.24; C199 -1.30 3.77 18.87; H200 0.73 6.20 16.86; H201 0.65 4.55 17.56; H202 -0.23 6.51 14.78; H203 -0.38 4.62 13.71; H204 -1.99 6.23 14.64; H205 -2.93 4.30 15.89; H206 -4.49 3.87 17.68; H207 -3.86 2.26 18.04; H208 -3.92 3.47 19.31; H209 -0.31 3.42 18.63; H210 -1.62 3.52 19.88"}, "notes_on_the_results": {"doubts": ["Its product has a RuC₁₄H₁₉ with no bond to the face or the layer. Whether that would stay wasn't calculated."]}}], "not_searched": ["No attack on the inhibitor was searched, since none of the usual sorts suits it and this precursor."], "rates": {"celsius": [150, 250, 350], "gas_pressure_Pa": 10, "log10_collisions_with_a_site_per_second": [4.2, 4.1, 4.1], "the_whole_molecule": {"vibrations": "estimated", "entropy_of_adsorption_J_per_mol_K_at_250_C_and_1_bar": -210, "desorption": {"log10_rate_constant_per_second": {"r²SCAN+rVV10": [11.7, "at once", "at once"], "rev-vdW-DF2": [12.9, "at once", "at once"], "optB88-vdW": [9.7, 11.5, 12.7], "spread": [3.2, null, null]}}, "log10_share_of_sites_taken_if_it_did_not_react": {"r²SCAN+rVV10": [-7.5, -9.0, -9.9], "rev-vdW-DF2": [-8.8, -10.0, -10.8], "optB88-vdW": [-5.6, -7.4, -8.6], "spread": [3.2, 2.6, 2.2]}}, "reactions": [{"equation": "Ru(EtCp)(dmpd) → C₁₄H₁₉Ru* + H*, by C–H scission", "note": "By r²SCAN+rVV10 at 250 °C its H could return within a second, so its rate holds only if that H is carried off.", "vibrations": "estimated", "over_its_transition_state_from_the_bound_molecule": {"log10_prefactor_per_second_at_250_C": 12.0, "arrhenius_activation_energy_eV_at_250_C": {"r²SCAN+rVV10": 1.99, "rev-vdW-DF2": 2.17, "optB88-vdW": 2.24}, "log10_rate_constant_per_second": {"r²SCAN+rVV10": [-11.7, -7.2, -4.1], "rev-vdW-DF2": [-13.9, -8.9, -5.6], "optB88-vdW": [-14.7, -9.6, -6.1], "spread": [3.0, 2.4, 2.0]}}, "log10_reverse_rate_constant_per_second": {"r²SCAN+rVV10": [-0.5, 1.6, 3.1], "rev-vdW-DF2": [-1.5, 0.8, 2.4], "optB88-vdW": [-2.1, 0.4, 2.0], "spread": [1.6, 1.2, 1.1]}, "log10_chance_that_a_colliding_molecule_reacts_before_it_leaves": {"r²SCAN+rVV10": [-23.4, -20.2, -18.1], "rev-vdW-DF2": [-26.8, -23.0, -20.4], "optB88-vdW": [-24.4, -21.1, -18.8], "spread": [3.4, 2.8, 2.3]}, "log10_rate_per_site_per_second": {"r²SCAN+rVV10": [-19.2, -16.1, -14.0], "rev-vdW-DF2": [-22.6, -18.9, -16.3], "optB88-vdW": [-20.2, -17.0, -14.7], "spread": [3.4, 2.8, 2.3]}}]}}, "on_the_layer_with_one_molecule_missing": {"the_layer_alone": {"room_above_the_roomiest_site_Å": 2.9, "work_function_eV": 3.57, "dipole_e_Å": 1.39}, "binding": {"value": {"quantity": "adsorption energy of the whole precursor, which is negative where it binds", "eV": {"r²SCAN+rVV10": -0.63, "optB88-vdW": -0.8, "rev-vdW-DF2": -0.54}, "agreement": "The slab's 3 methods with dispersion agree on the sign, and span 0.26 eV, or 41% of r²SCAN+rVV10's value."}, "held_by": "no bond or hydrogen bond, going by distances", "shortest_distances_Å": {"its H to an inhibitor's H": 2.08}, "height_of_its_Ru_above_the_undisturbed_layer's_highest_heavy_atom_Å": 3.2, "bader_charge_of_the_bound_molecule_e": 0.0}, "reactions": [{"sort": "scission of one of its C–H bonds", "equation": "Ru(EtCp)(dmpd) → C₁₄H₁₉Ru* + H*, by C–H scission", "outcome": "DFT converged a saddle. On the way in between the inhibitors, the potential found no hump that lay above both its own top of the reaction and a level 1.1 eV under the gas.", "doubts": ["Some of these results are doubtful; see the notes after them."], "values": [{"quantity": "energy of the saddle, from the layer and the gas apart", "eV": {"r²SCAN+rVV10": 0.6, "optB88-vdW": 0.82, "rev-vdW-DF2": 0.95}, "agreement": "The slab's 3 methods with dispersion agree on the sign, and span 0.35 eV, or 58% of r²SCAN+rVV10's value."}, {"quantity": "barrier, from the bound precursor to the saddle", "eV": {"r²SCAN+rVV10": 1.24, "optB88-vdW": 1.62, "rev-vdW-DF2": 1.49}, "agreement": "The slab's 3 methods with dispersion span 0.38 eV, or 31% of r²SCAN+rVV10's value."}, {"quantity": "that top less the same reaction's on the clean face, each from its own reactants apart, in its own cell and at its own best site, which needn't be the same one", "eV": {"r²SCAN+rVV10": 3.62, "optB88-vdW": 3.06, "rev-vdW-DF2": 3.44}, "agreement": "The slab's 3 methods with dispersion agree on the sign, and span 0.56 eV, or 15% of r²SCAN+rVV10's value."}, {"quantity": "reaction energy with all the products on the surface, from the layer and the gas apart", "eV": {"r²SCAN+rVV10": 0.06, "optB88-vdW": 0.33, "rev-vdW-DF2": 0.43}, "agreement": "The slab's 3 methods with dispersion agree on the sign, and span 0.37 eV, about a value near zero."}], "states": [{"state": "the reaction's top", "energy_eV": 0.6, "lengths_Å": {"C178–H185": 1.55, "H185–Ru82": 1.66, "C178–Ru82": 2.11}, "height_of_its_Ru_above_the_undisturbed_layer's_highest_heavy_atom_Å": 0.9, "bonded_neighbours_Å": {"Ru82": "H185 1.66, C178 2.11, 9 Ru at 2.64 to 2.79", "C178": "H186 1.13, C179 1.46, Ru82 2.11, Ru83 2.29, Ru87 2.49", "H185": "Ru82 1.66"}, "bader_charges_e": {"Ru82": 0.1, "C178": -0.31, "H185": -0.04}, "moments_muB": {"cell": 0.49, "Ru82": -0.01, "C178": -0.01, "H185": 0.0}, "work_function_eV": 3.26, "dipole_e_Å": 1.65}, {"state": "the products on the surface", "energy_eV": 0.06, "lengths_Å": {"C178–H185": 2.64, "H185–Ru82": 1.88, "C178–Ru82": 2.08}, "height_of_its_Ru_above_the_undisturbed_layer's_highest_heavy_atom_Å": 0.8, "bonded_neighbours_Å": {"Ru82": "H185 1.88, C178 2.08, 9 Ru at 2.61 to 2.80", "C178": "H186 1.15, C179 1.45, Ru82 2.08, Ru83 2.21, Ru87 2.36", "H185": "Ru81 1.82, Ru82 1.88, Ru86 1.90"}, "bader_charges_e": {"Ru82": 0.2, "C178": -0.37, "H185": -0.24}, "moments_muB": {"cell": 0.41, "Ru82": 0.01, "C178": -0.01, "H185": 0.0}, "work_function_eV": 3.25, "dipole_e_Å": 1.66}], "positions_Å": {"the reaction's top": "Ru82 8.08 3.14 12.40; Ru83 5.44 3.08 12.53; Ru87 6.72 5.45 12.31; Ru161 7.78 4.15 17.17; C162 9.23 2.73 18.08; C163 8.16 2.94 18.98; C164 7.35 1.84 19.61; C165 5.93 2.21 20.02; C166 8.14 4.34 19.29; C167 9.23 4.97 18.60; C168 9.90 3.97 17.85; H169 9.52 1.77 17.68; H170 7.33 0.99 18.92; H171 7.90 1.50 20.50; H172 5.92 3.09 20.67; H173 5.47 1.38 20.57; H174 5.32 2.42 19.15; H175 7.45 4.84 19.95; H176 9.48 6.02 18.63; H177 10.76 4.12 17.21; C178 6.97 3.73 14.10; C179 6.72 3.07 15.37; C180 6.95 1.58 15.37; C181 5.89 3.56 16.43; C182 5.80 4.90 16.94; C183 4.84 5.20 18.06; C184 6.72 5.89 16.50; H185 8.51 3.62 13.93; H186 6.89 4.85 14.24; H187 6.79 1.15 16.37; H188 7.96 1.35 15.05; H189 6.27 1.06 14.66; H190 5.34 2.81 16.99; H191 5.29 5.91 18.76; H192 4.54 4.31 18.61; H193 3.94 5.67 17.65; H194 6.95 6.07 15.46; H195 6.73 6.81 17.09"}, "notes_on_the_results": {"doubts": ["Its saddle wasn't followed down to the reactants and the products."]}}], "not_searched": ["No attack on the inhibitor was searched, since none of the usual sorts suits it and this precursor."], "rates": {"celsius": [150, 250, 350], "gas_pressure_Pa": 10, "log10_collisions_with_a_site_per_second": [4.2, 4.1, 4.1], "the_whole_molecule": {"vibrations": "estimated", "entropy_of_adsorption_J_per_mol_K_at_250_C_and_1_bar": -210, "desorption": {"log10_rate_constant_per_second": {"r²SCAN+rVV10": [12.7, "at once", "at once"], "rev-vdW-DF2": ["at once", "at once", "at once"], "optB88-vdW": [10.7, 12.3, "at once"]}}, "log10_share_of_sites_taken_if_it_did_not_react": {"r²SCAN+rVV10": [-8.5, -9.8, -10.6], "rev-vdW-DF2": [-9.6, -10.7, -11.3], "optB88-vdW": [-6.6, -8.2, -9.3], "spread": [3.0, 2.5, 2.0]}}, "reactions": [{"equation": "Ru(EtCp)(dmpd) → C₁₄H₁₉Ru* + H*, by C–H scission", "note": "By r²SCAN+rVV10 at 150 °C its H could return within a second, so its rate holds only if that H is carried off.", "vibrations": "estimated", "over_its_transition_state_from_the_bound_molecule": {"log10_prefactor_per_second_at_250_C": 12.1, "arrhenius_activation_energy_eV_at_250_C": {"r²SCAN+rVV10": 0.98, "rev-vdW-DF2": 1.24, "optB88-vdW": 1.37}, "log10_rate_constant_per_second": {"r²SCAN+rVV10": [0.5, 2.7, 4.2], "rev-vdW-DF2": [-2.6, 0.2, 2.1], "optB88-vdW": [-4.1, -1.0, 1.1], "spread": [4.6, 3.7, 3.1]}}, "log10_reverse_rate_constant_per_second": {"r²SCAN+rVV10": [6.2, 7.4, 8.2], "rev-vdW-DF2": [6.5, 7.7, 8.4], "optB88-vdW": [6.9, 7.9, 8.7], "spread": [0.7, 0.5, 0.5]}, "log10_chance_that_a_colliding_molecule_reacts_before_it_leaves": {"r²SCAN+rVV10": [-12.2, -11.2, -10.5], "rev-vdW-DF2": [-16.4, -14.6, -13.3], "optB88-vdW": [-14.9, -13.3, -12.3], "spread": [4.2, 3.4, 2.8]}, "log10_rate_per_site_per_second": {"r²SCAN+rVV10": [-8.1, -7.1, -6.4], "rev-vdW-DF2": [-12.2, -10.4, -9.2], "optB88-vdW": [-10.7, -9.2, -8.2], "spread": [4.1, 3.3, 2.8]}}]}}, "run_times": ["annealing of the layer with the learned potential PET-MAD and D3(BJ), 2 runs (160 to 175 atoms): 296 to 1,172 s each on 16 vCPUs (AMD EPYC, Intel Xeon).", "search for the precursor's poses on the layer with the learned potential PET-MAD and D3(BJ), 2 runs (195 to 210 atoms): 937 to 945 s each on 16 vCPUs (AMD EPYC).", "search for the precursor's reaction in the layer with the learned potential PET-MAD and D3(BJ), 2 runs (195 to 210 atoms): 3,733 to 3,956 s each on 16 vCPUs (AMD EPYC).", "r²SCAN+rVV10 relaxation of a molecule in the DFT code, with the learned potential PET-MAD choosing the steps (35 atoms): 41 s on 16 vCPUs (AMD EPYC).", "r²SCAN+rVV10 single point of a molecule in the DFT code, with a search for lower electronic states (35 atoms): 61 s on 16 vCPUs (AMD EPYC).", "r²SCAN+rVV10 relaxation, with the learned potential PET-MAD choosing the steps, 15 runs (160 to 210 atoms): 67 to 1,029 s each on 16 vCPUs (AMD EPYC, Intel Xeon).", "anneals by molecular dynamics, and relaxations with a learned potential, and not DFT, 6 runs (195 to 210 atoms): 150 to 212 s each on one shared H100.", "r²SCAN+rVV10 single point, with a search for lower electronic states, 8 runs (160 to 210 atoms): 1,619 to 6,545 s each on 16 vCPUs (AMD EPYC, Intel Xeon).", "r²SCAN+rVV10 search for a saddle in the DFT code, with the learned potential PET-MAD choosing the steps, 4 runs (195 to 210 atoms): 625 to 2,019 s each on 16 vCPUs (AMD EPYC, Intel Xeon).", "r²SCAN+rVV10 relaxation, with the learned potential PET-MAD choosing the steps (210 atoms): 701 s on 32 vCPUs (AMD EPYC).", "r²SCAN+rVV10 single point, with a search for lower electronic states (210 atoms): 626 s on 32 vCPUs (AMD EPYC).", "rev-vdW-DF2 single point, with a search for lower electronic states, 5 runs (160 to 210 atoms): 833 to 2,629 s each on 16 vCPUs (AMD EPYC, Intel Xeon).", "optB88-vdW single point, with a search for lower electronic states, 5 runs (160 to 210 atoms): 784 to 1,452 s each on 16 vCPUs (AMD EPYC).", "rev-vdW-DF2 single point of a molecule in the DFT code, with a search for lower electronic states (35 atoms): 25 s on 16 vCPUs (Intel Xeon).", "optB88-vdW single point of a molecule in the DFT code, with a search for lower electronic states (35 atoms): 23 s on 16 vCPUs (AMD EPYC).", "rev-vdW-DF2 single point, with a search for lower electronic states, 3 runs (195 to 210 atoms): 538 to 909 s each on 32 vCPUs (AMD EPYC, Intel Xeon).", "optB88-vdW single point, with a search for lower electronic states, 3 runs (195 to 210 atoms): 302 to 1,046 s each on 32 vCPUs (AMD EPYC, Intel Xeon)."]}